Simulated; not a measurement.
{"formula": "SmPtSn", "space_group": "P-62m", "property": "Bader charges", "method": {"name": "r²SCAN, with Bader's analysis of the density", "program": "our DFT code", "known_error": "In our tests on ten compounds of lanthanides with 4f in the core, our DFT code's charge on the lanthanide was 0.03 to 0.08 e higher than VASP's, and no other element's differed by more."}, "notes": ["Sites are numbered by element in the order of the structure's list, and are given only where an element's atoms differ by 0.05 e or more.", "A Bader charge is not an oxidation state: in a salt it's usually smaller, and in an alloy it also counts how the atoms share the space.", "Our own script averages the atoms' charges, and gives any maximum of the density on a bond between two like atoms of a non-metal or metalloid to those atoms.", "Electrons between the atoms, as in an electride, count as an atom's unless the density has a maximum there.", "The values leave out spin–orbit coupling.", "The remaining notes are on the crystal's structure and ground state.", "Sm is calculated as trivalent, with its 4f electrons held in the core, so their moment and levels are left out. Its PAW file is pslibrary's, regenerated with an added f projector that was set by agreement with VASP.", "The ground state's values with spin–orbit coupling are our DFT code's without it, plus the changes that VASP finds in r²SCAN, since our DFT code can't add it with our PAW files that hold 4f electrons in the core."], "structure": {"cell": {"a": 7.547, "c": 4.083}, "sites": [["Sm", "3f", 0.4083, 0, 0], ["Pt", "1a", 0, 0, 0], ["Pt", "2d", "1/3", "2/3", 0.5], ["Sn", "3g", 0.7449, 0, 0.5]], "relaxed_in": "r²SCAN", "starting_structure": "a calculated one from the Materials Project"}, "values": {"mean_charges_e": {"Sm": 1.59, "Pt": -1.64, "Sn": 0.05}, "charges_of_unlike_sites_e": {"Pt1": -1.51, "Pt2": -1.7}, "mean_basin_volumes_Å3": {"Sm": 18.2, "Pt": 26.4, "Sn": 22.6}}, "ground_state": {"method": "r²SCAN", "program": "our DFT code", "energy_above_hull_meV_per_atom": 0, "magnetic_order_without_4f_moments": "none"}, "run_times": {"this_property": ["Our DFT code, r²SCAN single point with Bader charges (9 atoms, 588 k-points): 41 s on 4 vCPUs (AMD EPYC)."]}}